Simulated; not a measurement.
{"material": "amorphous Bi₁₆Nb₁₅Te₆₉ oxide", "nominal_atomic_percent": {"Bi": 5.34, "Nb": 5.01, "O": 66.61, "Te": 23.04}, "how_its_cells_were_made": "The learned potential PET-MAD-S 1.6 cooled 6 melts of about 98 atoms (starting temperature 2700 to 3200 K) at 60 to 70 K/ps, with its pressure corrected to DFT's, to 45% of their starting temperature, and then to 300 K in a few ps. VASP, in r²SCAN+rVV10 without spin, then relaxed each glass's atoms and volume at 0 K. Springs kept the hot anions from pairing. So fast a quench leaves more disorder than a real glass has, and the composition may really crystallise or unmix.", "cells": 6, "density": {"method": "The volume that VASP's r²SCAN+rVV10 gave after the learned potential's quench.", "known_error": "It was 4% from the measured density (root mean square) in 45 oxide glasses and dense films.", "g_per_cm3": 5.9}, "thermal_conductivity": {"method": "Calculated by the harmonic theory of Allen and Feldman, in r²SCAN+rVV10 without spin, by our plane-wave PAW DFT code. That relaxed each cell's atoms again at its volume, to 0.003 eV/Å, and found its force constants by perturbation theory, at 500 eV and Γ. They were interpolated to 4×4×4 wavevectors, with the long-ranged forces of the Born charges. A mode's diffusivity sums its couplings to the others by the heat flux, and we gave that sum's delta function a Gaussian's standard deviation of 0.89 to 0.97 meV, which is four spacings of the lower half of the modes. The modes have Bose–Einstein statistics, and the structure is frozen at every temperature. Anharmonicity, the long free paths of sound waves, any electrons' heat and a film's interfaces are left out.", "known_error": "It usually reads low, and it failed its check on films. For about 55 bulk oxide glasses at room temperature, it gave a median 0.8 of the measured value, and 0.65 to 1.1 for eight in ten. About a quarter of those were measured as diffusivities, which we multiplied by our own heat capacities. For 19 oxide and nitride films the median was 0.8 too, but that range was 0.5 to 1.6, and it predicted the changes between one laboratory's films no better than assuming none. In–Zn and In–Ga–Zn oxides read 0.45 to 0.75, and no oxide of Hf or Zr could be checked. Other temperatures are nearly unchecked, and the cold values can be much lower still, as Si₃N₄'s was at 100 K.", "numerical_tests": "In tests on three to fourteen oxide cells each, other k-points, a higher cutoff or HSE06 moved the value at 300 K by under 2%. Twice the atoms moved Al₂O₃'s by 2%, and SiO₂'s by −1 ± 8%. VASP's force constants, with our own sum, agreed within 3% in two cells.", "at_300_k_w_per_m_k": 0.528, "its_standard_error_over_the_cells": 0.01, "by_cell_at_300_k_w_per_m_k": {"1": 0.553, "2": 0.508, "3": 0.506, "4": 0.541, "5": 0.505, "6": 0.557}, "thermal_diffusivity_at_300_k_mm2_per_s": 0.255, "by_temperature_w_per_m_k": {"100 K": 0.299, "150 K": 0.388, "200 K": 0.45, "250 K": 0.495, "300 K": 0.528, "400 K": 0.57, "500 K": 0.594, "600 K": 0.609}}, "minimum_thermal_conductivity": {"method": "Cahill and Pohl's formula, for comparison, with the speeds of sound from Voigt's averages of VASP's r²SCAN+rVV10 elastic constants. For those a learned potential proposed how the ions follow a strain.", "known_error": "For about 75 oxides and nitrides, the value at 300 K was a median 1.0 times the measured one, and 0.7 to 1.6 for eight in ten. Such cells' Young's moduli average about a fifth under the measured ones, so the speeds are probably a tenth low.", "longitudinal_and_transverse_speeds_km_per_s": [3.24, 1.85], "at_300_k_w_per_m_k": 0.59, "at_high_temperature_w_per_m_k": 0.62}, "thermodynamics": {"method": "Our harmonic sums over the same r²SCAN+rVV10 modes of our DFT code, at constant volume.", "known_error": "They weren't checked against measurements. They leave out anharmonicity, expansion, the glass transition and the configurational entropy.", "heat_capacity_j_per_g_k": {"100 K": 0.177, "150 K": 0.242, "200 K": 0.29, "250 K": 0.325, "300 K": 0.351, "400 K": 0.385, "500 K": 0.404, "600 K": 0.416}, "vibrational_entropy_at_300_k_j_per_k_and_mole_of_atoms": 24.5, "zero_point_energy_mev_per_atom": 61.0}, "vibrations": {"method": "Our sums over the same harmonic r²SCAN+rVV10 modes and Allen–Feldman diffusivities of our DFT code, with the cells pooled. A participation ratio is 1 where all atoms share a mode's energy equally.", "known_error": "They weren't checked against measurements. In four cells of various glasses, VASP's wavenumbers agreed within about 5 cm⁻¹ (root mean square). So small a cell describes the lowest band poorly, and overstates a localised mode's participation ratio.", "columns": ["per cent of the modes", "their mean diffusivity in mm²/s", "per cent of the conductivity at 300 K", "their mean participation ratio at Γ", "per cent of the infrared intensity at Γ, by the Born charges of every cell"], "by_wavenumber_per_cm": {"0 to 50": [5.4, 0.464, 12.6, 0.24, 0.8], "50 to 100": [11.5, 0.303, 17.3, 0.28, 2.2], "100 to 150": [10.7, 0.244, 12.6, 0.36, 4.3], "150 to 200": [9.8, 0.247, 11.4, 0.38, 5.3], "200 to 250": [8.6, 0.24, 9.3, 0.37, 7.1], "250 to 300": [8.1, 0.245, 8.6, 0.34, 8.2], "300 to 350": [7.2, 0.231, 6.8, 0.33, 8.4], "350 to 400": [6.0, 0.221, 5.1, 0.27, 6.6], "400 to 450": [5.2, 0.163, 3.0, 0.18, 4.5], "450 to 500": [3.6, 0.141, 1.7, 0.12, 4.9], "500 to 550": [2.5, 0.124, 0.9, 0.09, 5.2], "550 to 600": [3.4, 0.203, 1.9, 0.14, 12.8], "600 to 650": [4.4, 0.278, 3.1, 0.2, 12.3], "650 to 700": [3.9, 0.262, 2.3, 0.21, 7.7], "700 to 750": [3.5, 0.255, 1.8, 0.2, 4.3], "750 to 800": [3.8, 0.204, 1.4, 0.16, 3.5], "800 to 850": [1.4, 0.094, 0.2, 0.08, 1.3], "850 to 900": [0.8, 0.033, 0.0, 0.05, 0.5], "900 to 950": [0.1, 0.004, 0.0, 0.04, 0.0]}}, "dielectric_response": {"method": "Perturbation theory in r²SCAN+rVV10 by our DFT code, on a shifted 2×2×2 mesh, with the ions' part from the harmonic modes at Γ. One soft mode can dominate that part in a cell, so these are medians over every cell.", "known_error": "These weren't themselves checked against measurements. In 356 oxide cells both constants were a median 2% above those of a method in VASP, whose static constant erred by about 25% against measured oxides. That one was 1.6 to 1.8 times too high for five of nine films with much La or Zr, and only 0.4 to 0.6 of the four highest measured constants, those of Nb₂O₅, SrTa₂O₆, LaLuO₃ and a bismuth borate.", "electronic_dielectric_constant": 4.73, "static_dielectric_constant": 30.1, "mean_born_charges_e": {"Bi": 4.6, "Nb": 6.21, "O": -2.34, "Te": 4.34}}, "run_times": ["r²SCAN+rVV10 relaxation, perturbation theory with a field and Allen–Feldman sums in our DFT code, 6 runs (96 to 99 atoms): 573 to 782 s each on 16 vCPUs (AMD EPYC)."]}